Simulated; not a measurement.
{"formula": "Bi2Sn4Se7", "space_group": "C2/m", "property": "lattice thermal conductivity", "of": {"temperature_K": 600}, "method": {"name": "the phonons' Boltzmann equation with three-phonon, four-phonon and isotope scattering but none by electrons, and wave-like tunnelling between branches, on forces from r²SCAN+rVV10", "program": "The DFT code, phono3py 4.13 and FourPhonon 1.3, with our own scripts for the force constants", "known_error": "In our tests near 300 K, some in PBEsol, crystals that were too anharmonic for this method or had imaginary modes came out at 0.3 to 4 times the measured value."}, "notes": ["The crystal is taken as perfectly ordered, and any mixing of its elements on one kind of site, as in a solid solution, would usually lower the conductivity, and greatly if their masses differ widely.", "An element's sites are numbered in the order in which the structure lists them.", "The supercells' electrons are smeared by 0.2 eV, which weakens any anomaly that comes from the Fermi surface.", "Wavevectors q are in the reciprocal axes of the conventional cell.", "The vibrations are calculated without spin–orbit coupling, which can shift them with such heavy atoms."], "caution": "Some of these results are doubtful; see the notes after them.", "structure": {"cell": {"a": 13.391, "b": 5.937, "c": 9.414, "beta": 98.72}, "sites": [["Bi", "4i", 0.2109, 0, 0.1452], ["Sn", "4i", 0.0744, 0, 0.7337], ["Sn", "4i", 0.3586, 0, 0.5577], ["Se", "2a", 0, 0, 0], ["Se", "4i", 0.1475, 0, 0.4314], ["Se", "4i", 0.2819, 0, 0.8661], ["Se", "4i", 0.4202, 0, 0.2858]], "relaxed_in": "r²SCAN+rVV10", "starting_structure": "a calculated one from the Materials Project"}, "values": {"conductivity_W_per_m_K": null}, "ground_state": {"method": "r²SCAN+rVV10", "program": "dft", "energy_above_hull_meV_per_atom": 58, "magnetic_order": "none"}, "notes_on_the_results": {"notes": ["The conductivity isn't settled, since in displacements as large as thermal motion's at 600 K the cubic forces are 37.1% of the harmonic ones, and we trust force constants of the lattice at rest only up to 30%. The fitted force constants give no imaginary phonon.", "Its phonons' widths are on average 26.1% of their frequencies, counting none as over 100%, where we trust this perturbation theory only up to 8%. Without four-phonon scattering, whose calculated rates are unsure once they are so high, the mean width would be 15.8%. The solution itself came to 0.55 W/(m K), as a mean over directions. That and the figures below may be far off, and count as no values. In our tests, crystals that were too anharmonic mostly came out at 0.4 to 0.9 times their measured conductivities, but CuI at 4 times. The force constants were fitted to the forces in 108 randomly displaced supercells, without the long-range forces of Born charges, which need a gap.", "By direction, the solution came to 0.51 W/(m K) along a, 0.64 along b and 0.48 along c, and its principal values are 0.45, 0.56 and 0.64. The lowest lies 35° from c.", "In r²SCAN+rVV10 the crystal has no gap, or one of under 0.1 eV. Heat that electrons carry, which is most of a good metal's, is left out, and so is their scattering of phonons. In our test, InAs, InSb and black phosphorus, whose calculated gaps are under 0.1 eV, came within 13% of their measured conductivities. Cu, TiC and θ-TaN came within 15% of the lattice's part in published calculations that have that scattering, but W was 4 times as high. Al was about 2 to 3.5 times as high as published even without it. TiN, HfN, TaC and NbC, which were checked for their high values, were 4 to 9 times as high as published lattice parts.", "The heat capacity is 1.45 MJ/(m³ K). In displacements as large as classical thermal motion's, the cubic forces are 37% of the harmonic ones. The strongest bonds set that figure, which says little of a loosely held atom. Over all the modes, most of which carry little heat, the phonons' widths are on average 26.1% of their frequencies, and would be 15.8% without four-phonon scattering. Four-phonon collisions make 32% of the scattering of those that carry the heat.", "Half of the heat is carried by phonons below 39 cm⁻¹, and nine tenths below 112, in a spectrum that reaches 167. Half is carried by free paths of over 0.81 nm, in modes that hold 3.7% of the heat capacity. Half is carried by phonons that are faster than 1.6 km/s, and half by those that live longer than 0.66 ps. These medians follow whichever modes still carry the heat, so more scattering can raise them.", "By frequency, in steps of 20 cm⁻¹ from zero, the shares of the heat are 30, 21, 12, 8, 12, 11 and 4%, with 3% above 140. By branch, counted from the lowest at each wavevector, the first 6 carry 22, 19, 8, 2, 3 and 2%, and the other 33 together 44%.", "These are the 8 modes with the largest shares of the heat on this mesh of 630 wavevectors, each with its number of equivalent wavevectors, its frequency, speed and lifetime, and their joint share: branch 2 at q = (1/5, 0, 0), ×2, 9 cm⁻¹, 2.5 km/s, 25 ps, 4.0%; branch 1 at q = (1/5, 1/9, 0), ×4, 12 cm⁻¹, 1.8 km/s, 9.7 ps, 1.8%; branch 1 at q = (0, 0, 1/7), ×2, 7 cm⁻¹, 1.3 km/s, 38 ps, 1.7%; branch 2 at q = (0, 0, 1/7), ×2, 11 cm⁻¹, 2.9 km/s, 7.3 ps, 1.6%; branch 1 at q = (0, 1/9, 1/7), ×4, 13 cm⁻¹, 2.3 km/s, 5.5 ps, 1.6%; branch 2 at q = (1/5, 0, −1/7), ×2, 11 cm⁻¹, 2.6 km/s, 8.6 ps, 1.5%; branch 1 at q = (0, 1/9, 0), ×2, 7 cm⁻¹, 1.3 km/s, 24 ps, 1.4%; branch 3 at q = (0, 0, 1/7), ×2, 17 cm⁻¹, 3.5 km/s, 3.7 ps, 1.2%. The modes nearest Γ also stand for the longer waves that the mesh misses, so their shares, and those of the lowest frequencies, depend on the mesh. The four-phonon rates are sampled at random, so the lifetime and share of a mode that is scattered mostly that way can be far off.", "It would be 28% higher without four-phonon scattering, the same with one isotope of each element, and 2% lower by relaxation times, which treat every collision as resisting the flow. Tunnelling between modes gives 58% of it, or 0.32 W/(m K), which is left out of the shares of the heat above. Our own correction for the longest sound waves, which phono3py's mesh samples poorly, gives 4% of the conductivity. In grains of 100 nm, whose walls scatter every phonon, it is 0.53 W/(m K), or 96% as much. That includes 0.32 W/(m K) of tunnelling, which was calculated again with the walls' scattering added to the modes' widths. Of the heat in those grains, tunnelling aside, half is carried below 45 cm⁻¹ and nine tenths below 114, and the lowest three branches carry 46%. With tunnelling, the conductivity within such a grain is 0.49 W/(m K) along a, 0.64 along b and 0.46 along c. Tunnelling isn't calculated again for the mean values without four-phonon scattering and with one isotope of each element, but is held at 0.32 W/(m K).", "By the fitted force constants, the lowest optical mode at Γ is 29 cm⁻¹, moving the atoms mostly along b, with 64% of its kinetic energy on Se (60% on Se1) and 35% on Bi; and the lowest mode of the waves that double the cell, at the zone-boundary point q = (1, 0, 0), is 19 cm⁻¹, moving the atoms mostly along b, with 41% of its kinetic energy on Bi, 40% on Se (18% on Se2 and 12% on Se3) and 18% on Sn (13% on Sn2). Under 40 cm⁻¹ the fit can be off by tens of cm⁻¹, and can hide a weak instability. A mode can be low because its atoms are heavy, so these shares needn't show which atom is held most loosely.", "At 600 K its phonons are strongly damped. Heat then also shifts their frequencies, which is left out, and can change the value by a third or more.", "A separate calculation of its harmonic spectrum, by frozen waves, found no imaginary mode at its own wavevectors.", "The remaining notes are on the crystal's structure and ground state.", "The ground state's bands, in r²SCAN+rVV10, touch or overlap only slightly, and that functional can close a real gap."]}, "run_times": {"this_property": ["Drawing of randomly displaced supercells: 2 s on 4 vCPUs (Intel Xeon).", "r²SCAN+rVV10 single point, 112 runs: from 18 s (52 atoms, 12 k-points) to 3.3 min (65 atoms, 40 k-points) on 16 vCPUs, summing to 2.4 h.", "phono3py and FourPhonon, phonon Boltzmann transport with three-phonon scattering and randomly sampled four-phonon processes, after a fit of force constants to given forces (13 atoms, 630 three-phonon q-points): 5.9 min on 16 vCPUs (AMD EPYC).", "Together these used 40 vCPU-hours."]}}